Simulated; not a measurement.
{"material": "V₃B₂ on AlAs(001)", "family": "metallic compounds on III–V and II–VI semiconductors", "design": {"semiconductor": "AlAs", "face": "(001)", "contact": "V3B2"}, "name": "V₃B₂ on AlAs(001)", "semiconductor": "AlAs", "semiconductor_face": "(001)", "contact": "V3B2", "contact_structure": "relaxed from COD 1510850", "contact_space_group": "P4/mbm", "spin": "none, so any magnetic order is left out", "terminating_element": null, "segregated_element": null, "method": "Periodic cells of alternating semiconductor and contact, each with two interfaces and its own orientation of the contact, which takes the strain. The learned potential PET-MAD chose each cell's endings and arrangement. Our DFT code then relaxed all but the semiconductor's middle in r²SCAN (PAW, 480 eV). A barrier joins r²SCAN's Fermi level to the bulk's HSE06 band edges through the electrostatic potential in that middle, with spin–orbit coupling in the valence edge. It and the interface energy are means of the cell's two interfaces. The interface energy is against the bulk semiconductor and the strained contact, whose strain energy is the learned potential's, at the chemical potentials given, which are in the middle of any range that is left free, and against the pure element for any added atoms. That with no reservoir has each cell at the potentials that favour it least, of those that the two crystals allow. A relaxation has settled once its forces are under 0.12 eV/Å and the next step promises under 0.03 eV, or once they are under 0.35 eV/Å and two steps have gained under 0.03 eV.", "check_against_measurements": {"summary": "This method failed its comparison with measurements on such contacts. Against 47 published barriers of cleanly laid contacts on III–V crystals, nearly all pure metals and two on an antimony-covered face, it was 0.30 eV off (root mean square), and 0.19 eV too low on average. The difference between two contacts on one crystal was 0.22 eV off, which is worse than the 0.17 eV of predicting none, though the difference between two semiconductors under one metal did beat that. These compounds, the ordered alloys and interface energies are unchecked. So these values are this method's, and aren't known to be a real contact's.", "properties": {}}, "notes": ["with one cell, the barrier is that of the arrangement found, and another search could give a different one", "arsenic's chemical potential is against its layers as r²SCAN relaxed them, which lie much further apart than in grey arsenic", "every interface is clean and at 0 K; the search lets the outer 3 to 4 Å of each crystal mix, which for a reactive metal can take up most or all of the contact, as that may be only 11 Å thick", "the search is short and can miss the lowest arrangement, and the barriers have no image lowering or band bending", "the k-mesh is shifted to leave out the zone's centre, so states at a band's very edge aren't sampled; a negative barrier means that the Fermi level lies in the band, and its size is rough", "VASP supplied the band edges' small steps from the k-mesh to the true extrema, and the spin–orbit shift"], "caution": "Some of these results are doubtful; see the notes after them.", "electron_barrier_eV": 0.54, "hole_barrier_eV": 1.46, "hse06_band_gap_eV": 1.99, "interface_energy_J_per_m2": 1.28, "interface_energy_with_no_reservoir_J_per_m2": 2.25, "values_are": "means over the cells", "cells_without_a_result": 0, "barrier_standard_error_eV": 0.14, "barrier_standard_error_is": "from the 0.14 eV by which such a contact's cells usually scatter", "chemical_potentials_against_the_elements_eV": {"Al": -0.63, "As": -0.63, "V": -0.66, "B": -0.99}, "cells": [{"contact_face": "(001)", "contact_strains_percent": [-0.4, -0.4], "area_angstrom2": 64.4, "formula": "Al32As36B32V56", "electron_barrier_eV": 0.54, "hole_barrier_eV": 1.46, "interface_energy_J_per_m2": 1.28, "k_mesh": [4, 4, 1], "largest_force_eV_per_angstrom": 0.059, "relaxation_settled": true, "thickest_mixed_layer_angstrom": 0.0, "contact_atoms": 88, "contact_atoms_over_3.6_angstrom_from_the_semiconductors": 64, "structure_from_the_learned_potential": {"lattice_angstrom": [[8.028, 0.0, 0.0], [0.0, 8.028, 0.0], [-0.072, -3.927, 37.621]], "species": ["V", "V", "V", "V", "V", "V", "V", "V", "B", "B", "B", "B", "B", "B", "B", "B", "V", "V", "V", "V", "V", "V", "V", "V", "V", "V", "V", "V", "As", "As", "As", "As", "Al", "Al", "Al", "Al", "As", "As", "As", "As", "Al", "Al", "Al", "Al", "As", "As", "As", "As", "Al", "Al", "Al", "Al", "As", "As", "As", "As", "Al", "Al", "Al", "Al", "As", "As", "As", "As", "Al", "Al", "Al", "Al", "As", "As", "As", "As", "Al", "Al", "Al", "Al", "As", "As", "As", "As", "Al", "Al", "Al", "Al", "As", "As", "As", "As", "Al", "Al", "Al", "Al", "As", "As", "As", "As", "V", "V", "V", "V", "V", "V", "V", "V", "V", "V", "V", "V", "B", "B", "B", "B", "B", "B", "B", "B", "V", "V", "V", "V", "V", "V", "V", "V", "B", "B", "B", "B", "B", "B", "V", "V", "V", "V", "B", "B", "V", "V", "V", "V", "V", "V", "V", "V", "B", "B", "B", "B", "B", "B", "V", "V", "V", "V", "B", "B"], "cartesian_positions_angstrom": [[6.02, 2.495, -15.793], [2.006, 6.509, -15.793], [4.587, 7.94, -15.793], [7.452, 7.942, -15.793], [0.574, 3.926, -15.793], [3.438, 3.928, -15.793], [2.008, 1.346, -15.793], [6.022, 5.36, -15.793], [6.02, 7.048, -14.266], [2.006, 3.034, -14.266], [6.019, 0.806, -14.266], [2.006, 4.82, -14.266], [1.114, 7.941, -14.264], [5.128, 3.927, -14.264], [6.914, 3.927, -14.262], [2.9, 7.941, -14.262], [4.013, 1.92, -14.265], [8.027, 5.934, -14.265], [8.028, 1.92, -14.266], [4.014, 5.934, -14.266], [7.446, 7.94, -12.857], [3.432, 3.926, -12.857], [4.594, 7.939, -12.858], [0.58, 3.925, -12.858], [6.02, 2.507, -12.849], [2.006, 6.52, -12.848], [2.006, 1.34, -12.85], [6.02, 5.354, -12.85], [8.019, 1.912, -11.445], [0.008, 5.925, -11.445], [4.005, 5.926, -11.445], [4.022, 1.911, -11.445], [2.007, 2.024, -9.95], [6.021, 6.037, -9.95], [2.006, 6.04, -9.926], [6.02, 2.026, -9.926], [6.019, 8.036, -8.544], [2.005, 4.022, -8.544], [2.005, 0.017, -8.527], [6.019, 4.031, -8.527], [4.009, -0.0, -7.097], [4.015, 4.014, -7.097], [8.028, 0.0, -7.096], [8.023, 4.014, -7.097], [4.013, 6.02, -5.692], [4.015, 2.006, -5.692], [8.028, 6.02, -5.692], [8.027, 2.006, -5.692], [6.021, 2.007, -4.257], [6.021, 6.021, -4.257], [2.007, 2.007, -4.257], [2.007, 6.021, -4.257], [6.021, 4.014, -2.838], [6.021, 0.0, -2.838], [2.007, 4.014, -2.838], [2.007, 0.0, -2.838], [0.0, 0.0, -1.419], [0.0, 4.014, -1.419], [4.014, 0.0, -1.419], [4.014, 4.014, -1.419], [0.0, 2.007, 0.0], [0.0, 6.021, 0.0], [4.014, 2.007, 0.0], [4.014, 6.021, 0.0], [2.007, 6.021, 1.419], [2.007, 2.007, 1.419], [6.021, 6.021, 1.419], [6.021, 2.007, 1.419], [2.007, 0.0, 2.838], [2.007, 4.014, 2.838], [6.021, 0.0, 2.838], [6.021, 4.014, 2.838], [4.014, 4.014, 4.257], [4.014, 0.0, 4.257], [8.028, 4.014, 4.257], [8.028, 0.0, 4.257], [4.013, 6.02, 5.692], [4.014, 2.007, 5.692], [8.028, 6.021, 5.692], [8.027, 2.006, 5.692], [2.007, 6.023, 7.096], [2.007, 2.005, 7.096], [6.02, 6.019, 7.095], [6.02, 2.01, 7.096], [2.024, 8.028, 8.527], [6.038, 4.015, 8.527], [2.016, 4.014, 8.543], [6.03, 0.0, 8.543], [0.019, 8.028, 9.925], [4.033, 4.014, 9.925], [0.015, 4.015, 9.944], [4.028, 0.001, 9.944], [7.95, 6.028, 11.442], [3.934, 6.016, 11.443], [3.936, 2.015, 11.442], [7.948, 2.002, 11.443], [7.372, 4.014, 12.85], [3.358, 8.028, 12.85], [0.514, 8.028, 12.85], [4.527, 4.014, 12.85], [5.948, 1.429, 12.858], [1.935, 2.586, 12.857], [1.934, 5.443, 12.858], [5.948, 6.6, 12.857], [3.942, 6.022, 14.265], [7.955, 2.008, 14.265], [3.942, 2.007, 14.266], [7.956, 6.021, 14.266], [6.841, 0.0, 14.264], [5.948, 4.908, 14.264], [2.828, 4.014, 14.264], [5.948, 3.121, 14.265], [1.934, 0.894, 14.264], [1.934, 7.135, 14.265], [1.043, 4.014, 14.266], [5.057, 8.027, 14.266], [0.501, 8.027, 15.796], [3.367, 8.029, 15.796], [7.38, 4.015, 15.796], [1.935, 5.447, 15.797], [4.515, 4.013, 15.796], [5.949, 1.433, 15.797], [5.948, 6.595, 15.796], [1.934, 2.582, 15.796], [1.934, 0.892, 17.301], [5.948, 4.906, 17.301], [1.044, 4.014, 17.302], [5.058, 0.0, 17.302], [6.841, 0.0, 17.302], [2.827, 4.014, 17.302], [7.955, 2.008, 17.3], [3.942, 6.021, 17.3], [3.942, 2.006, 17.3], [7.955, 6.02, 17.3], [5.948, 3.122, 17.303], [1.934, 7.136, 17.303], [1.934, 2.582, 18.812], [5.947, 6.595, 18.812], [7.38, 4.015, 18.812], [3.366, 0.001, 18.812], [0.502, -0.001, 18.812], [4.516, 4.013, 18.812], [5.949, 1.432, 18.812], [1.936, 5.446, 18.812], [1.934, 0.892, 20.318], [5.948, 4.905, 20.318], [1.044, 4.014, 20.319], [5.058, -0.0, 20.319], [6.841, -0.0, 20.319], [2.827, 4.013, 20.319], [7.955, 2.007, 20.321], [3.942, 6.021, 20.321], [3.941, 2.006, 20.321], [7.955, 6.02, 20.321], [5.948, 3.122, 20.32], [1.934, 7.136, 20.32]]}, "structure_relaxed_in_r2scan": {"lattice_angstrom": [[8.028, 0.0, 0.0], [0.0, 8.028, 0.0], [-0.07, -3.933, 37.572]], "species": ["V", "V", "V", "V", "V", "V", "V", "V", "B", "B", "B", "B", "B", "B", "B", "B", "V", "V", "V", "V", "V", "V", "V", "V", "V", "V", "V", "V", "As", "As", "As", "As", "Al", "Al", "Al", "Al", "As", "As", "As", "As", "Al", "Al", "Al", "Al", "As", "As", "As", "As", "Al", "Al", "Al", "Al", "As", "As", "As", "As", "Al", "Al", "Al", "Al", "As", "As", "As", "As", "Al", "Al", "Al", "Al", "As", "As", "As", "As", "Al", "Al", "Al", "Al", "As", "As", "As", "As", "Al", "Al", "Al", "Al", "As", "As", "As", "As", "Al", "Al", "Al", "Al", "As", "As", "As", "As", "V", "V", "V", "V", "V", "V", "V", "V", "V", "V", "V", "V", "B", "B", "B", "B", "B", "B", "B", "B", "V", "V", "V", "V", "V", "V", "V", "V", "B", "B", "B", "B", "B", "B", "V", "V", "V", "V", "B", "B", "V", "V", "V", "V", "V", "V", "V", "V", "B", "B", "B", "B", "B", "B", "V", "V", "V", "V", "B", "B"], "cartesian_positions_angstrom": [[6.02, 2.502, -15.779], [2.007, 6.516, -15.779], [4.588, 7.948, -15.78], [7.453, 7.948, -15.78], [0.574, 3.934, -15.78], [3.439, 3.934, -15.78], [2.006, 1.352, -15.778], [6.02, 5.366, -15.778], [6.02, 7.059, -14.263], [2.006, 3.045, -14.263], [6.02, 0.808, -14.261], [2.006, 4.822, -14.261], [1.114, 7.948, -14.242], [5.128, 3.934, -14.242], [6.913, 3.934, -14.243], [2.899, 7.948, -14.243], [4.013, 1.927, -14.282], [8.027, 5.941, -14.282], [8.027, 1.927, -14.282], [4.014, 5.941, -14.282], [7.456, 7.946, -12.851], [3.442, 3.932, -12.851], [4.585, 7.946, -12.851], [0.571, 3.933, -12.851], [6.02, 2.475, -12.854], [2.006, 6.488, -12.854], [2.007, 1.383, -12.85], [6.02, 5.397, -12.85], [8.018, 1.92, -11.391], [0.009, 5.933, -11.391], [4.005, 5.933, -11.391], [4.023, 1.92, -11.391], [2.007, 2.031, -9.963], [6.021, 6.044, -9.963], [2.007, 6.007, -9.94], [6.021, 1.994, -9.94], [6.02, 8.024, -8.525], [2.006, 4.01, -8.525], [2.007, 0.007, -8.545], [6.02, 4.02, -8.545], [4.004, -0.004, -7.113], [4.023, 4.01, -7.113], [8.037, -0.004, -7.113], [8.018, 4.01, -7.113], [4.013, 6.018, -5.682], [4.014, 2.004, -5.682], [8.028, 6.018, -5.682], [8.027, 2.004, -5.682], [6.021, 2.007, -4.257], [6.021, 6.021, -4.257], [2.007, 2.007, -4.257], [2.007, 6.021, -4.257], [6.021, 4.014, -2.838], [6.021, 0.0, -2.838], [2.007, 4.014, -2.838], [2.007, 0.0, -2.838], [0.0, 0.0, -1.419], [0.0, 4.014, -1.419], [4.014, 0.0, -1.419], [4.014, 4.014, -1.419], [0.0, 2.007, 0.0], [0.0, 6.021, 0.0], [4.014, 2.007, 0.0], [4.014, 6.021, 0.0], [2.007, 6.021, 1.419], [2.007, 2.007, 1.419], [6.021, 6.021, 1.419], [6.021, 2.007, 1.419], [2.007, 0.0, 2.838], [2.007, 4.014, 2.838], [6.021, 0.0, 2.838], [6.021, 4.014, 2.838], [4.014, 4.014, 4.257], [4.014, 0.0, 4.257], [8.028, 4.014, 4.257], [8.028, 0.0, 4.257], [4.011, 6.02, 5.684], [4.011, 2.008, 5.684], [8.025, 6.021, 5.684], [8.025, 2.006, 5.684], [2.003, 6.031, 7.116], [2.003, 1.998, 7.116], [6.017, 6.011, 7.116], [6.017, 2.017, 7.116], [2.013, 8.028, 8.55], [6.026, 4.014, 8.55], [2.004, 4.014, 8.53], [6.018, 0.0, 8.53], [-0.014, 8.029, 9.949], [4.0, 4.015, 9.949], [0.023, 4.015, 9.968], [4.037, 0.001, 9.968], [7.952, 6.029, 11.4], [3.938, 6.014, 11.4], [3.939, 2.016, 11.4], [7.952, 2.0, 11.4], [7.413, 4.015, 12.861], [3.4, 8.028, 12.861], [0.478, 8.028, 12.864], [4.492, 4.015, 12.864], [5.95, 1.436, 12.862], [1.936, 2.578, 12.861], [1.936, 5.45, 12.862], [5.95, 6.592, 12.861], [3.944, 6.021, 14.294], [7.958, 2.007, 14.294], [3.944, 2.007, 14.294], [7.958, 6.021, 14.294], [6.84, 0.0, 14.272], [5.952, 4.907, 14.255], [2.826, 4.014, 14.272], [5.952, 3.122, 14.254], [1.938, 0.893, 14.255], [1.938, 7.135, 14.254], [1.048, 4.014, 14.274], [5.062, 8.028, 14.274], [0.506, 8.028, 15.791], [3.369, 8.028, 15.791], [7.382, 4.014, 15.791], [1.937, 5.447, 15.793], [4.519, 4.014, 15.791], [5.951, 1.433, 15.793], [5.951, 6.595, 15.793], [1.938, 2.582, 15.793], [1.937, 0.896, 17.292], [5.951, 4.91, 17.292], [1.041, 4.014, 17.292], [5.055, 0.0, 17.292], [6.846, 0.0, 17.293], [2.832, 4.014, 17.293], [7.958, 2.007, 17.288], [3.944, 6.021, 17.288], [3.944, 2.008, 17.288], [7.957, 6.021, 17.288], [5.951, 3.119, 17.292], [1.937, 7.132, 17.292], [1.937, 2.576, 18.797], [5.95, 6.59, 18.797], [7.389, 4.014, 18.79], [3.375, 0.0, 18.79], [0.498, 0.001, 18.789], [4.512, 4.014, 18.789], [5.95, 1.439, 18.796], [1.936, 5.453, 18.796], [1.936, 0.896, 20.294], [5.95, 4.91, 20.294], [1.041, 4.014, 20.295], [5.054, 0.001, 20.295], [6.846, 0.001, 20.295], [2.832, 4.014, 20.295], [7.957, 2.007, 20.298], [3.944, 6.021, 20.298], [3.943, 2.007, 20.298], [7.957, 6.021, 20.298], [5.95, 3.119, 20.294], [1.936, 7.132, 20.294]]}}], "notes_on_the_results": {"notes": ["in cell 1 the two interfaces together are rich in the semiconductor's anions, as the search could choose among a face's endings and add atoms; a real contact with fewer to draw on could have another barrier", "the search could add or remove atoms at the chemical potentials given, as if from a reservoir, and the interface energy includes what that gained; had the two crystals been their only source, with pure elements left over, the same cells would give 2.25 J/m², or less if those elements reacted in turn"]}, "run_times": ["structure search with the learned potential PET-MAD, 5 runs (117 to 240 atoms): 907 to 1,855 s each on 16 vCPUs (AMD EPYC).", "r²SCAN relaxation in our DFT code (156 atoms): 115 s on 16 vCPUs (AMD EPYC).", "r²SCAN single point in our DFT code (156 atoms): 688 s on 16 vCPUs (AMD EPYC)."]}